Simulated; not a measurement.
{"formula": "Ca2RhCu", "space_group": "P2_1/m", "property": "electric field gradients and quadrupole couplings", "method": {"name": "r²SCAN", "program": "dft", "known_error": "In our tests on 74 crystals, 83 quadrupole couplings of various elements lay typically 10% from the measured ones, and within 25% four times in five, though small ones can be far off."}, "notes": ["The gradients are for atoms at rest. Vzz is the tensor's principal value of largest size. A coupling is the size of eQVzz/h, for the isotope's tabulated quadrupole moment Q (Stone, IAEA, INDC(NDS)-0833, 2021). A site's number counts its element's sites in the structure's order."], "caution": "Some of these results are doubtful; see the notes after them.", "structure": {"cell": {"a": 5.661, "b": 4.18, "c": 8.123, "beta": 108.93}, "sites": [["Ca", "2e", 0.2025, 0.25, 0.4249], ["Ca", "2e", 0.7208, 0.25, 0.9336], ["Rh", "2e", 0.1633, 0.25, 0.7778], ["Cu", "2e", 0.6536, 0.25, 0.2812]], "relaxed_in": "r²SCAN", "starting_structure": "a calculated one from the Alexandria database"}, "values": {"sites": {"Ca1": {"Vzz_1e21_V_per_m2": -1.68, "asymmetry": 0.17, "isotope": "43Ca", "quadrupole_coupling_size_MHz": 1.66, "highest_NQR_line_MHz": 0.355}, "Ca2": {"Vzz_1e21_V_per_m2": 1.39, "asymmetry": 0.75, "isotope": "43Ca", "quadrupole_coupling_size_MHz": 1.37, "highest_NQR_line_MHz": 0.277}, "Rh": {"Vzz_1e21_V_per_m2": 4.13, "asymmetry": 0.2}, "Cu": {"Vzz_1e21_V_per_m2": -3.95, "asymmetry": 0.65, "Vzz_axis": "along b", "isotope": "63Cu", "quadrupole_coupling_size_MHz": 21.0, "highest_NQR_line_MHz": 11.2}}}, "ground_state": {"method": "r²SCAN", "program": "dft", "energy_above_hull_meV_per_atom": 35, "magnetic_order": "none"}, "notes_on_the_results": {"notes": ["By Löwdin's projections, Cu's d orbitals hold 9.75 electrons, and dxy + dx²−y² − (dxz + dyz)/2 − dz² is +0.04, with z along the axis of Vzz. These counts move charge from anions to cations, so they compare only between sites with like neighbours, and to about 0.03 electron. A positive imbalance makes Vzz more positive, but uneven p orbitals, which aren't counted, often outweigh it.", "At Ca1, Ca2 and Rh, a coarser mesh of k-points may change the gradient by up to a quarter, or by 0.04 × 10²¹ V/m² where it is small."]}, "run_times": {"this_property": ["r²SCAN single point with electric field gradients, 2 runs (8 atoms): 9 s (1,056 k-points) and 21 s (2,288 k-points) on 16 vCPUs (AMD EPYC).", "r²SCAN single point (8 atoms, 490 k-points): 20 s on 16 vCPUs (Intel Xeon).", "Together these used 13 vCPU-minutes."]}}